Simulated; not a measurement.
{"formula": "Mg7Al22O40", "space_group": "Cm", "property": "refractive index and optical absorption", "method": {"name": "r²SCAN by independent particles, moved to HSE06's gap, without excitons, local fields, phonons or spin–orbit coupling", "program": "dft", "known_error": "In our tests on 54 crystals with direct gaps over 1.2 eV, it missed the refractive index measured below the gap by 3% on average, while Abbe numbers were about a quarter too high, and absorption near the edge was often only half the measured."}, "notes": ["The remaining notes are on the crystal's structure and ground state.", "The gap in r²SCAN is typically 20 to 30% too narrow, by our tests."], "structure": {"cell": {"a": 9.82, "b": 5.678, "c": 23.395, "beta": 98.23}, "sites": [["Mg", "2a", 0, 0, 0], ["Mg", "2a", 0.0557, 0, 0.1555], ["Mg", "2a", 0.1253, 0, 0.8774], ["Mg", "2a", 0.2491, 0, 0.7523], ["Mg", "2a", 0.4055, 0, 0.2057], ["Mg", "2a", 0.6557, 0, 0.9549], ["Mg", "2a", 0.7177, 0, 0.6749], ["Al", "2a", 0.1438, 0, 0.3868], ["Al", "2a", 0.1829, 0, 0.5999], ["Al", "2a", 0.3281, 0, 0.9783], ["Al", "2a", 0.4617, 0, 0.3589], ["Al", "2a", 0.5039, 0, 0.5732], ["Al", "2a", 0.5293, 0, 0.08], ["Al", "2a", 0.5886, 0, 0.7994], ["Al", "2a", 0.7308, 0, 0.1802], ["Al", "2a", 0.8008, 0, 0.4087], ["Al", "2a", 0.853, 0, 0.5509], ["Al", "2a", 0.918, 0, 0.774], ["Al", "2a", 0.9313, 0, 0.2822], ["Al", "4b", 0.0751, 0.2511, 0.4801], ["Al", "4b", 0.1819, 0.2521, 0.2818], ["Al", "4b", 0.2797, 0.249, 0.0797], ["Al", "4b", 0.3724, 0.2452, 0.8781], ["Al", "4b", 0.4668, 0.2542, 0.6763], ["O", "2a", 0.0531, 0, 0.7219], ["O", "2a", 0.0862, 0, 0.242], ["O", "2a", 0.1587, 0, 0.5241], ["O", "2a", 0.196, 0, 0.0334], ["O", "2a", 0.2739, 0, 0.3307], ["O", "2a", 0.2851, 0, 0.835], ["O", "2a", 0.3772, 0, 0.1233], ["O", "2a", 0.3719, 0, 0.6268], ["O", "2a", 0.4621, 0, 0.9262], ["O", "2a", 0.4906, 0, 0.4329], ["O", "2a", 0.5584, 0, 0.7213], ["O", "2a", 0.6011, 0, 0.2359], ["O", "2a", 0.6645, 0, 0.5272], ["O", "2a", 0.6827, 0, 0.0396], ["O", "2a", 0.7746, 0, 0.8254], ["O", "2a", 0.7809, 0, 0.3285], ["O", "2a", 0.862, 0, 0.1298], ["O", "2a", 0.8755, 0, 0.6279], ["O", "2a", 0.9608, 0, 0.9163], ["O", "2a", 0.9872, 0, 0.4287], ["O", "4b", 0.0106, 0.2405, 0.8244], ["O", "4b", 0.0349, 0.2359, 0.3286], ["O", "4b", 0.1037, 0.2604, 0.626], ["O", "4b", 0.1392, 0.2774, 0.1298], ["O", "4b", 0.2119, 0.2508, 0.4273], ["O", "4b", 0.2424, 0.2292, 0.9293], ["O", "4b", 0.3236, 0.2777, 0.2362], ["O", "4b", 0.3335, 0.2712, 0.7236], ["O", "4b", 0.4231, 0.2243, 0.034], ["O", "4b", 0.4352, 0.248, 0.5275]], "relaxed_in": "r²SCAN", "starting_structure": "a calculated one from the Materials Project"}, "values": {"refractive_index_at_long_wavelengths": 1.68, "electronic_permittivity": 2.81, "refractive_index_at_589_nm": 1.69, "birefringence_at_long_wavelengths": 0.005, "birefringence_at_589_nm": 0.005, "abbe_number": 79, "onset_of_direct_absorption_at_1_per_μm_eV": 6.57, "onset_above_band_gap_eV": 0.97, "onset_of_direct_absorption_at_10_per_μm_eV": 7.85, "direct_absorption_at_589_nm_per_μm": 0, "efficiency_of_an_ideal_solar_cell_0.5_μm_thick_by_direct_absorption_percent": 0.0}, "ground_state": {"method": "r²SCAN", "program": "dft", "energy_above_hull_meV_per_atom": 41, "magnetic_order": "none"}, "notes_on_the_results": {"notes": ["Every transition is moved up by 1.04 eV, which makes the least direct gap 5.61 eV, as in HSE06. That is also its band gap, to within 0.02 eV.", "The transition across r²SCAN's least direct gap, at Γ, is weak: its Kane energy 2|p|²/m is 0.07 eV, as a mean over polarisations. The first transition at that point whose mean Kane energy is 1 eV or more lies 0.98 eV higher.", "Direct absorption that is under 1 per μm, but can still matter in a thick piece, begins at the least direct gap of 5.61 eV.", "Some polarisation reaches 1 per μm at 5.99 eV, and at 6.76 eV all of them do, a spread of 0.77 eV. The first polarisation lies perpendicular to the bc plane and the last along b, 90° apart. In between, the strongest absorption falls back to 1.1 per μm, at 6.12 eV.", "The onsets share the error of HSE06's gap. In our tests on crystals other than halides to which it gave 4 to 6 eV, HSE06 missed 14 measured band gaps by 0.4 eV on average, nearly always too narrow, and 28 edges of absorption by as much, either way."]}, "run_times": {"this_property": ["HSE06 single point with band energies (69 atoms, 12 k-points, bands at 4 k-points): 56 s on 32 vCPUs (AMD EPYC).", "r²SCAN single point with independent-particle optics, 2 runs (69 atoms, 32 k-points): 50 s (1 k-point for the optics, 110 empty bands) and 23 min (161 empty bands) on 16 vCPUs.", "Together these used 6.8 vCPU-hours."]}}